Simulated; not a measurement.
{"property": "capture of carriers at a defect's level", "host": "α-Al₂O₃", "formula": "Al2O3", "space_group": "R-3c", "defect": "Cl on a site of O next to Si on a site of Al", "symbol": "Cl_O–Si_Al", "level": "(+1/0)", "method": "Every value is calculated by DFT, and not measured, in our plane-wave PAW DFT code. Each is under its method's name: the screened hybrid HSE06; DD-r²SCAN, which is r²SCAN with a share of 1/ε∞ = 0.322 of unscreened exact exchange; the middle-range hybrid HISS; or plain r²SCAN, whose gap is too narrow. The cell has 190 sites, on r²SCAN's lattice, with one mean-value k-point and smooth cutoffs centred on 510 eV (HSE06 and HISS) and 540 eV (DD-r²SCAN and r²SCAN). Each charge's start came from a search of many sites, shapes and spins in r²SCAN and HSE06, on an earlier build. HSE06 relaxed those starts. To find two states that a downhill path joins, one charge's structure is then given the other charge and relaxed. Each method relaxed both states at those spins, and followed each along the line through the minima, with closed shells kept unpolarised. Lower electronic states were searched for at both minima's structures, and not at the other points. The points take a looser SCF tolerance than the default, which moved a test's energy by under 0.2 meV. Where the carrier leaves its orbital on the defect, the difference of the two curves is extended as a straight line. Levels have Kumagai and Oba's correction (Phys. Rev. B 89, 195205), and count from that method's own band edges. The ions beyond the cell are added, as a second vibration that a point charge displaces, to the relaxation energies, Huang–Rhys factors, light, barriers and cross-sections. Cross-sections follow Alkauskas, Yan and Van de Walle (Phys. Rev. B 90, 075202), on each method's anharmonic curves. All take HSE06's electron–phonon coupling with the bands within 26 meV of the edge, uncorrected for the cell's charge, and a point charge's Sommerfeld factor at HSE06's harmonic mean mass. That analysis is by our own code. There is no spin–orbit coupling, dispersion term, vibrational entropy or narrowing of the gap by vibrations.", "lab_check": {"result": "This kind missed most of the marks that were set before it was compared with measurements. Only its levels passed. The figures are HSE06's, mostly for Si, Ge and GaN, and no gate oxide or silicon nitride was checked.", "levels": "Passed in HSE06 and DD-r²SCAN, and missed in the other two. 55 of 57 were found, and missed by 0.13 eV on average (10% of the gap), and by up to 0.67. DD-r²SCAN's missed by 0.13, HISS's by 0.18 and r²SCAN's by 0.28. Differences within a host missed by 0.14 eV, which is 90% of their mean size, though those over 0.2 eV had the right sign in 93% of pairs. The only three in oxides (Ga₂O₃ and ZnO) were all about 0.4 eV too shallow (34 to 71% of their depth). HSE06's gaps of GaN and AlN are 8% too narrow, and the other hybrids' 5 to 16% too wide. Oxides' gaps may be further off.", "relaxation_energies": "Missed. 20 were too large by 0.17 eV on average (53% of the measured mean), as an offset and not a factor, and the other hybrids' were larger still. In GaN about 0.07 eV of that comes from how the measured ones are defined. Changes within a host were good to 28%, and those over 0.1 eV had the right sign in 96% of pairs. Ten phonon energies were 37% too low, largely as they leave out the ions beyond the cell.", "light": "Missed. All 16 energies were too low, by 0.45 eV on average (17%; DD-r²SCAN's missed by 12% and HISS's by 11%) and by up to 1.3 in ZnO, though changes over 0.2 eV within a host all had the right sign. Ten widths in GaN were within 11% on average, but their order was unreliable.", "cross_sections": "Missed badly. 30 of 44 got a value. The 16 that release under three times their relaxation energy were off by a median factor of 10, and by up to 10⁵. The other 14 were off by a median factor of about 6,000, and by up to 10¹⁰ or more, nearly all too low, as were all 7 at attractive centres.", "barriers": "Missed. The cross-sections' own had a value for only 11, which missed by 0.02 eV on average, or as much as their size. Of the 16 classical barriers on the curves, 8 were under 0.1 eV, and the rest were 0.12 to 2.3 eV. So a high barrier or a small cross-section here doesn't show that the real capture is slow."}, "known_error": "A random sample, of 69 levels of 25 defects, was repeated in HSE06 in a cell about twice as large, at one k-point. In gaps over 2 eV the levels moved by 0.3% of the gap on average, the relaxation energies by 1.5% of their mean and the barriers by 5% of theirs. In narrower gaps those were 1.3%, 7% and 27%, the last mostly in a few cases. Cross-sections typically moved under twofold, but at worst by over 10⁵ (in Ge). By the later, fuller set of those repeats, about one in nine distances between the minima, and one in seven Huang–Rhys factors, moved by 10% or more. Searching 26 crossings in all coordinates changed their barriers by about 20% of their mean, and lowered 5 by over 0.1 eV. In a small cell, VASP's HSE06 repeated 172 sums of the two relaxation energies to 0.3% of their mean in the wider gaps, and to 0.5% in the narrower. In one more it ended in another electronic state, and was 55% higher. A barrier that rests on an extended curve is rough. Searching 61 defects again, with three times the random moves, found a lower state at 7 of their 183 stable charges (4%).", "definitions": "Q is the mass-weighted distance along the straight line from the higher charge's minimum (x = 0) to the lower's (x = 1). A charge's relaxation energy is its energy at the other's structure above its own minimum. Its phonon energy is from the cell's curvature along Q about that minimum, and its Huang–Rhys factor counts the phonons in its relaxation. A barrier on the curves is the least classical energy at which the two states meet, with the carrier at its band's edge. Tunnelling or a crossing off the line can make a real activation energy far lower, and a repulsive centre's field adds to it. Marcus's is (released − λ)²/4λ, for the mean relaxation energy λ, where the two are within twofold. A capture is inverted if it releases more than the final charge's relaxation energy. Light's energies are vertical ones, between the level and that band's edge. They're given where they lie in the gap and both charges keep the carrier on the defect, and don't show that it glows. A width is at half height, for a Gaussian. It takes one vibration along the line for all those in the cell, and so is narrower than they would give wherever soft and stiff ones both take part. A cross-section is for direct capture by many phonons alone, into one final structure, and is the coefficient over √(3kT/m), with the density-of-states mass. It leaves out capture through excited or hydrogen-like states, other vibrations, Auger capture and light, so a real one can be far larger. The carrier is taken to be in its band, though many oxides trap holes by themselves. A host's atom between the sites, with an empty site beside it, has sometimes just swung aside by about 1 Å, with its bonds whole. A small v is a vacancy.", "notes_with_values_in_HSE06_unless_they_name_another_method": ["Some of these results are doubtful; see the notes after them."], "band_gap_eV": {"HSE06": 8.11, "DD-r²SCAN": 10.15, "HISS": 9.45, "r²SCAN": 7.15}, "level_above_valence_band_eV": {"HSE06": 5.36, "DD-r²SCAN": 6.64, "HISS": 6.13, "r²SCAN": 4.7}, "distance_between_the_minima_u½Å": {"HSE06": 1.74, "DD-r²SCAN": 1.82, "HISS": 1.84, "r²SCAN": 1.73}, "longest_move_of_an_atom_Å": {"HSE06": 0.18, "DD-r²SCAN": 0.19, "HISS": 0.19, "r²SCAN": 0.17}, "part_of_each_relaxation_energy_from_ions_beyond_the_cell_eV": 0.39, "states": [{"charge": 1, "net_spin_μB": 1, "structure_in_HSE06": "One Cl lies on a 4-fold site of O, with 3 Al at 2.12 to 2.22 Å and 6 O at 2.64 to 2.75 Å. One Si lies between the sites, with 3 O at 1.66 to 1.67 Å. A 6-fold site of Al is empty, 1.90 Å from the Cl and 1.31 Å from the Si. Those two atoms are 2.90 Å apart.", "relaxation_energy_eV": {"HSE06": 1.9, "DD-r²SCAN": 2.04, "HISS": 2.07, "r²SCAN": 1.89}, "phonon_energy_meV": {"HSE06": 63, "DD-r²SCAN": 63, "HISS": 62, "r²SCAN": 63}, "Huang_Rhys_factor": {"HSE06": 28.0, "DD-r²SCAN": 30.0, "HISS": 30.0, "r²SCAN": 27.0}}, {"charge": 0, "net_spin_μB": 0, "structure_in_HSE06": "One Cl lies on a 4-fold site of O, with 3 Al at 2.12 to 2.22 Å and 6 O at 2.63 to 2.75 Å. One Si lies between the sites, with 3 O at 1.71 to 1.73 Å. A 6-fold site of Al is empty, 1.89 Å from the Cl and 1.43 Å from the Si. Those two atoms are 3.00 Å apart.", "relaxation_energy_eV": {"HSE06": 1.96, "DD-r²SCAN": 2.15, "HISS": 2.19, "r²SCAN": 1.91}, "phonon_energy_meV": {"HSE06": 70, "DD-r²SCAN": 71, "HISS": 71, "r²SCAN": 71}, "Huang_Rhys_factor": {"HSE06": 26.0, "DD-r²SCAN": 28.0, "HISS": 29.0, "r²SCAN": 25.0}}], "electron_capture": {"reaction": "Cl_O–Si_Al(+1) + e⁻ → Cl_O–Si_Al(0)", "centre": "attractive", "energy_released_eV": {"HSE06": 2.75, "DD-r²SCAN": 3.51, "HISS": 3.32, "r²SCAN": 2.45}, "barrier_on_the_curves_eV": {"r²SCAN": 0.05}, "Marcus's_barrier_eV": {"HSE06": 0.09, "DD-r²SCAN": 0.24, "HISS": 0.17, "r²SCAN": 0.04}, "emitted_light_eV": {"HSE06": 0.79, "DD-r²SCAN": 1.36, "HISS": 1.13, "r²SCAN": 0.55}, "its_width_at_0_K_eV": {"DD-r²SCAN": 0.9}, "absorbed_light_that_frees_the_carrier_eV": {"HSE06": 4.66, "DD-r²SCAN": 5.55, "HISS": 5.38, "r²SCAN": 4.34}, "doubts_on_the_cross_section": "A value over 1.1e-13 cm² passes what s-wave scattering allows at 300 K, so it only shows that the capture is very fast.", "direct_multiphonon_cross_section_at_300_K_cm²": {"HSE06": 1.6e-13, "DD-r²SCAN": 8.5e-15, "HISS": 4.6e-14, "r²SCAN": 4.3e-13}, "its_range_among_the_hybrids_in_decades": 1.3, "in_HSE06": {"coupling_eV_per_u½Å": 0.2, "coupling_taken_at": "Cl_O–Si_Al(0)", "Sommerfeld_factor_at_300_K": 10.0, "coefficient_at_300_K_cm³_per_s": 3.1e-06, "cross_section_cm²": {"150 K": 2.7e-13, "450 K": 1.4e-13}, "its_activation_energy_near_300_K_eV": -0.01}}, "hole_capture": {"reaction": "Cl_O–Si_Al(0) + h⁺ → Cl_O–Si_Al(+1)", "centre": "neutral", "energy_released_eV": {"HSE06": 5.36, "DD-r²SCAN": 6.64, "HISS": 6.13, "r²SCAN": 4.7}, "barrier_on_the_curves_eV": {"DD-r²SCAN": "over 2.5", "HISS": "over 2.5"}, "Marcus's_barrier_eV": {"HSE06": 1.52, "DD-r²SCAN": 2.47, "HISS": 1.88, "r²SCAN": 1.03}, "emitted_light_eV": {"HSE06": 3.46, "DD-r²SCAN": 4.6, "HISS": 4.06, "r²SCAN": 2.81}, "its_width_at_0_K_eV": {"HSE06": 0.86, "DD-r²SCAN": 0.89, "HISS": 0.89, "r²SCAN": 0.86}, "absorbed_light_that_frees_the_carrier_eV": {"HSE06": 7.32, "DD-r²SCAN": 8.79, "HISS": 8.32, "r²SCAN": 6.6}, "direct_multiphonon_cross_section_at_300_K_cm²": {"HSE06": "under 1e-24", "DD-r²SCAN": "under 1e-24", "HISS": "under 1e-24", "r²SCAN": 2.7e-23}, "in_HSE06": {"coupling_eV_per_u½Å": 0.037, "coupling_taken_at": "Cl_O–Si_Al(+1)", "Sommerfeld_factor_at_300_K": 1.0}}, "agreement_between_methods": {"the_level_lies": {"in the gap's upper half": "HSE06, DD-r²SCAN, HISS and r²SCAN"}, "the_lower_barrier_on_the_curves_is": {"the electron's": "HSE06, DD-r²SCAN, HISS and r²SCAN"}, "the_electron's_capture_is": {"inverted": "HSE06, DD-r²SCAN, HISS and r²SCAN"}, "the_hole's_capture_is": {"inverted": "HSE06, DD-r²SCAN, HISS and r²SCAN"}, "range_of_λ_among_the_hybrids_as_percent_of_its_mean": 10}, "atoms_in_HSE06": {"orbital_that_takes_the_carrier": "By Löwdin's projections at x = 0.5 and one k-point, which can make like atoms differ, it has 43% on Si1 (mostly p), 10% on Al4 (mostly p), 8% on O6 (mostly p), 8% on O7 (mostly p) and 8% on O8 (mostly p), and 1% on the half of the atoms that is furthest from the defect.", "columns": "atom | place at x = 0, in Å from the defect's middle | move to x = 1, in Å | moments at x = 0 and 1, in μB | Bader charges likewise", "nearest_atoms": ["Cl1 | -0.46 -0.87 -1.23 | 0.01 0.00 0.00 | 0.00 0.00 | -0.89 -0.89", "Si1 | 0.22 0.44 1.27 | 0.00 0.00 0.12 | 0.40 0.00 | 2.48 1.78", "O1 | 0.98 1.85 0.83 | 0.00 0.01 0.00 | 0.05 0.00 | -1.72 -1.73", "O2 | 1.11 -0.93 0.89 | 0.02 -0.01 -0.01 | 0.05 0.00 | -1.72 -1.73", "Al1 | -2.41 -1.00 -0.41 | 0.02 0.02 0.03 | 0.00 0.00 | 2.57 2.57", "O4 | -0.49 1.79 -1.52 | 0.00 0.00 -0.01 | 0.00 0.00 | -1.70 -1.70", "Al2 | 0.34 -2.51 -2.35 | 0.00 0.01 0.00 | 0.00 0.00 | 2.57 2.57", "O5 | 1.81 0.44 -1.52 | 0.00 0.00 -0.01 | 0.00 0.00 | -1.70 -1.70", "Al3 | 0.34 0.58 -2.71 | 0.00 0.00 0.00 | 0.00 0.00 | 2.58 2.58", "O6 | -0.71 1.90 3.01 | -0.09 0.14 0.05 | 0.09 0.00 | -1.71 -1.73", "O7 | 1.98 0.52 3.00 | 0.17 0.00 0.05 | 0.09 0.00 | -1.71 -1.73", "O8 | -0.55 -1.12 3.02 | -0.07 -0.15 0.05 | 0.09 0.00 | -1.71 -1.73", "Al4 | 0.24 0.44 3.84 | 0.00 0.00 -0.12 | 0.09 0.00 | 2.58 2.54", "Al6 | 2.64 1.81 4.32 | 0.01 -0.01 0.00 | 0.01 0.00 | 2.59 2.59", "Al7 | 0.24 -2.33 4.33 | -0.01 0.00 0.01 | 0.01 0.00 | 2.59 2.59"]}, "curves_in_HSE06": {"columns": "x | Q in u½Å | the cell's energy in eV above its own minimum, of Cl_O–Si_Al(+1) | of Cl_O–Si_Al(0). Brackets mark a point that the curve leaves out, as one charge's electrons are changing their state there or before it, and a dash one that wasn't obtained.", "points": ["-1.43 | -2.48 | 2.546 | –", "-1.02 | -1.78 | 1.383 | (4.451)", "-0.66 | -1.14 | 0.589 | (3.474)", "-0.31 | -0.54 | 0.134 | 2.465", "0.00 | 0.00 | 0.000 | 1.565", "0.25 | 0.44 | 0.091 | 0.925", "0.50 | 0.87 | 0.369 | 0.427", "0.75 | 1.31 | 0.839 | 0.110", "1.00 | 1.74 | 1.506 | 0.000", "1.29 | 2.24 | 2.509 | 0.150", "1.57 | 2.73 | 3.758 | 0.609", "1.85 | 3.23 | 5.280 | 1.409", "2.15 | 3.74 | 7.121 | 2.610"]}, "host_crystal": {"primitive_cell_Å": ["-4.7596 0.0000 0.0000", "2.3798 -4.1219 0.0000", "-2.3798 1.3740 4.3321"], "supercell_matrix": [[-2, -3, -1], [0, 2, -1], [3, 0, -1]], "nearest_image_Å": 12.7, "means_over_directions_in_r²SCAN": {"optical_permittivity": 3.1, "static_permittivity": 10.1, "mean_longitudinal_optical_phonon_meV": 108}, "masses_of_one_band_and_valley_in_HSE06": {"electron": {"density_of_states": 0.38, "harmonic_mean": 0.38}, "hole": {"density_of_states": 2.1, "harmonic_mean": 0.9}}}, "notes_on_the_results": {"notes_with_values_in_HSE06_unless_they_name_another_method": ["This Cl_O–Si_Al(+1) lies 0.24 eV above the lowest that was found at that charge, and so is metastable. The level between the two charges' lowest states is at 5.60 eV from the valence band's edge.", "In Cl_O–Si_Al(+1), Si has left its site.", "Cl_O–Si_Al(+1) is never the lowest charge (a negative U), by at least 0.48 eV: +2 and 0 are equal at 6.08 eV from the valence band's edge.", "In Cl_O–Si_Al(0), Si has left its site."]}, "run_times": ["HSE06 relaxation and search for lower electronic states in our DFT code, 4 runs (190 atoms): 20 to 30 s each on one H100.", "HSE06 in our DFT code: both charges' relaxations, the points of both curves, and the searches for lower electronic states (190 atoms): 182 s on one H100.", "HSE06 relaxation of the perfect supercell, and band edges in the primitive cell, in our DFT code (190 atoms): 22 s on one H200.", "HSE06 electron–phonon couplings with the band edges in our DFT code (190 atoms): 120 s on one H100.", "DD-r²SCAN in our DFT code: both charges' relaxations, the points of both curves, and the searches for lower electronic states (190 atoms): 189 s on one H100.", "DD-r²SCAN relaxation of the perfect supercell, and band edges in the primitive cell, in our DFT code (190 atoms): 14 s on one H200.", "HISS in our DFT code: both charges' relaxations, the points of both curves, and the searches for lower electronic states (190 atoms): 310 s on one H100.", "HISS relaxation of the perfect supercell, and band edges in the primitive cell, in our DFT code (190 atoms): 28 s on one H200.", "r²SCAN in our DFT code: both charges' relaxations, the points of both curves, and the searches for lower electronic states (190 atoms): 603 s on 32 vCPUs (Intel Xeon 6975P-C).", "r²SCAN relaxation of the perfect supercell, and band edges in the primitive cell, in our DFT code (190 atoms): 12 s on 32 vCPUs (AMD EPYC)."]}